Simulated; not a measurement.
{"formula": "Tl2Pb3ThTe6", "space_group": "C2/m", "property": "electric field gradients and quadrupole couplings", "method": {"name": "r²SCAN+rVV10", "program": "dft", "known_error": "In our tests on 74 crystals, 83 quadrupole couplings of various elements lay typically 10% from the measured ones, and within 25% four times in five, though small ones can be far off."}, "notes": ["The gradients are for atoms at rest. Vzz is the tensor's principal value of largest size. A coupling is the size of eQVzz/h, for the isotope's tabulated quadrupole moment Q (Stone, IAEA, INDC(NDS)-0833, 2021). A site's number counts its element's sites in the structure's order.", "Spin–orbit coupling is left out, which can move the gradients at and beside Tl, Pb, Th and Te. In our tests it moved some heavy elements' by next to nothing, and Bi's in Bi₂Se₃ by over half.", "The remaining notes are on the crystal's structure and ground state.", "Without spin–orbit coupling, the gap in r²SCAN+rVV10 of a compound of Pb, Bi or Po can be far wider than the real one, as it is in PbTe and Bi₂Te₃.", "With spin–orbit coupling a gap in r²SCAN+rVV10 is usually too narrow, so it needn't be nearer the real one than the gap without."], "values": {"sites": {"Tl": {"Vzz_1e21_V_per_m2": -1.18, "asymmetry": 0.07}, "Pb1": {"Vzz_1e21_V_per_m2": 25.9, "asymmetry": 0.27}, "Pb2": {"Vzz_1e21_V_per_m2": -9.4, "asymmetry": 0.34}, "Th": {"Vzz_1e21_V_per_m2": 6.32, "asymmetry": 0.67, "Vzz_axis": "at 82° to its shortest bond (to Te)", "isotope": "229Th", "quadrupole_coupling_size_MHz": 475, "highest_NQR_line_MHz": 133}, "Te1": {"Vzz_1e21_V_per_m2": -7.93, "asymmetry": 0.36}, "Te2": {"Vzz_1e21_V_per_m2": -9.83, "asymmetry": 0.22}}}, "structure": {"cell": {"a": 8.106, "b": 14.019, "c": 7.938, "beta": 109.83}, "sites": [["Tl", "4g", 0, 0.1693, 0], ["Pb", "2c", 0, 0, 0.5], ["Pb", "4h", 0, 0.3378, 0.5], ["Th", "2b", 0, 0.5, 0], ["Te", "4i", 0.2696, 0, 0.2535], ["Te", "8j", 0.2398, 0.3438, 0.249]], "relaxed_in": "r²SCAN+rVV10", "starting_structure": "a calculated one from the Alexandria database"}, "ground_state": {"method": "r²SCAN+rVV10", "program": "dft", "energy_above_hull_meV_per_atom": 13, "magnetic_order": "none"}, "notes_on_the_results": {"notes": ["We haven't compared a gradient at Tl, Pb1, Pb2 and Th with measurement, so the known error doesn't cover it."]}, "run_times": {"this_property": ["r²SCAN+rVV10 single point with electric field gradients (12 atoms, 96 k-points): 17 s on 16 vCPUs (Intel Xeon)."]}}